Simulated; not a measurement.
{"material": "GaN with Sc on 50% of the cation sites, as a (0001) film at -1% biaxial strain", "series": ["GaN with n Sc on cation sites, in a cell of 48 formula units, as a film at -1% strain: the number n changes", "GaN with 24 Sc on cation sites, in a cell of 48 formula units, as a film: the strain changes"], "method": "Plane-wave PAW DFT in our DFT code, with static nuclei, in a neutral periodic cell of 48 formula units, Ga24Sc24N48. Structures were searched with the learned potential PET-MAD, which also proposed the steps, and relaxed on r²SCAN+rVV10's forces at the k-point (¼, ¼, ¼). Values in r²SCAN, PBEsol and LDA are each relaxed again in that functional, on its own lattice, and HSE06's are single points on the r²SCAN+rVV10 structures. Energies, gaps and charges are taken on four k-points that include Γ, after a search for lower electronic states, which also tries spin in the main method, and in the others if the gap is narrow. A gap is between the last filled and the first empty level there, a defect's included. The smooth cutoff is centred at 570 eV, or 510 eV in HSE06. The film is a bulk cell with no surfaces, whose plane is held at this strain from the same composition's stress-free wurtzite phase (positive is tensile). Its height is free. The cations are in one fixed quasi-random arrangement. Coordinations are Hoppe's effective ones, with their weighted bond lengths. The dopants' and vacancies' sites aren't searched again in the reversed state, so it can differ in energy. Uniform reversal is a climbing elastic band on which the columns of atoms along c are held in step. The atoms are otherwise free. A barrier is its top over the starting state. That top wasn't tested for a second unstable direction, so a lower way may lie beside it. The polarisation is half the charge that a reversal moves along c, by Berry phases. Those phases, and the images' and the reversed state's energies, are at (¼, ¼, ¼). The steepest slope is the field along c at which the band's own path would run downhill throughout. Nothing is relaxed in a field, so it only estimates the intrinsic coercive field. Real films switch by nuclei and moving walls, at lower fields. The free path holds no atoms, and its barrier depends on the cell's size. It was searched with PET-MAD, on which its way between the saddles rests. The other methods have only the saddle that is highest in the main one.", "known_errors": ["The checks against measurements give mean differences, for r²SCAN+rVV10 unless another method is named. Our marks were set beforehand. A value's is in brackets, and changes between compositions or stresses have to be within 50% of their size, with 80% going the right way.", "The polarisation, against the remanent one of AlScN, AlBN, AlYN, AlGdN, GaScN and ZnMgO films: 7% off on 15 values (mark 10%); the changes are 37% off; 6 of 6 go the right way. This met our marks.", "The steepest slope of a uniform reversal's energy against its polarisation, in stress-free cells, against alloy films' coercive fields: 4.0 times as large on 9 values (mark 50%). This missed our marks. In clamped AlScN it's 6 times. Films switch by nuclei and moving walls.", "That slope's relative changes, against those of coercive fields: the changes are 39% off; 12 of 14 go the right way. This met our marks.", "Barriers have no measured values. Other dopants weren't checked, nor the effects of vacancies.", "VASP's r²SCAN+rVV10 differs by 1% on 6 barriers (of 228 meV per formula unit on average).", "In undoped crystals, on 24 barriers (of 409 meV per formula unit on average), the differences from the RPA are 3% for r²SCAN+rVV10, 4% for r²SCAN, 8% for PBEsol, 4% for LDA and 2% for HSE06.", "The free path is searched twice, the second time harder, and the lower sound one is kept. ", "Our DFT code warns that the Berry phases' mesh is coarse, but 2×2×4 k-points changed 7 polarisations by 0.2% at most.", "Another quasi-random arrangement of the dopants changed 12 uniform barriers by 4% on average, and 19 meV per formula unit at most."], "starting_state": {"r²SCAN+rVV10": {"a_A": 3.349, "c_A": 5.182, "c_over_a": 1.547, "mean_u": 0.3923, "least_and_most_buckling_of_a_column_A": [0.45, 0.65], "volume_per_cation_site_A3": 25.17, "by_element": {"Ga": {"coordination": 4.0, "bond_A": 1.961, "bader_charge_e": 1.64}, "Sc": {"coordination": 4.0, "bond_A": 2.079, "bader_charge_e": 1.88}, "N": {"coordination": 3.9, "bond_A": 2.011, "bader_charge_e": -1.76}}, "mean_stress_in_the_plane_GPa": -2.0}, "gap_eV": {"r²SCAN+rVV10": 3.22, "HSE06": 4.01}}, "uniform_reversal": {"by the layered hexagonal structure": {"motion": "Each buckled layer flattens, and buckles the other way.", "barrier_meV_per_formula_unit": {"r²SCAN+rVV10": 228.0, "r²SCAN": 244.0, "PBEsol": 211.9, "LDA": 200.5, "HSE06": 238.8}, "polarisation_uC_per_cm2": {"r²SCAN+rVV10": 108.2, "r²SCAN": 109.6, "PBEsol": 108.5, "LDA": 108.0}, "steepest_slope_as_a_field_there_and_back_MV_per_cm": {"r²SCAN+rVV10": [18.9, 18.7], "r²SCAN": [19.8, 19.6], "PBEsol": [17.5, 17.3], "LDA": [17.3, 17.1]}, "reversed_state's_energy_meV_per_formula_unit": {"r²SCAN+rVV10": 1.4, "r²SCAN": 1.3, "PBEsol": 1.2, "LDA": 1.4}, "r²SCAN+rVV10": {"anions'_mean_travel_against_the_cations_A": 1.118, "effective_charge_of_an_anion_over_that_travel_e": -3.04, "images": {"charge_switched_uC_per_cm2": [0.0, 6.6, 17.1, 33.9, 56.4, 81.4, 108.0, 134.4, 159.5, 182.1, 199.1, 209.7, 216.4], "energy_meV_per_formula_unit": [0.0, 8.2, 34.5, 81.7, 146.1, 203.9, 227.4, 204.2, 146.8, 82.4, 35.5, 9.6, 1.4], "largest_force_left_eV_per_A": 0.03}}, "top": {"r²SCAN+rVV10": {"a_A": 3.349, "c_A": 4.759, "c_over_a": 1.421, "mean_u": 0.5001, "least_and_most_buckling_of_a_column_A": [-0.01, 0.01], "volume_per_cation_site_A3": 23.12, "by_element": {"Ga": {"coordination": 3.2, "bond_A": 1.88, "bader_charge_e": 1.67}, "Sc": {"coordination": 4.1, "bond_A": 2.054, "bader_charge_e": 1.87}, "N": {"coordination": 3.4, "bond_A": 1.954, "bader_charge_e": -1.77}}, "mean_stress_in_the_plane_GPa": -22.8}, "gap_eV": {"r²SCAN+rVV10": 1.83, "HSE06": 2.6}}}}, "lowest_free_path_found": {"search": "PET-MAD relaxed 10 paths, towards 1 reversed state. The one that was kept, by its r²SCAN+rVV10 top, began as the route by the layered hexagonal structure, taken by single columns. It has 20 high summits in PET-MAD, of which r²SCAN+rVV10 refined 1.", "barrier_meV_per_formula_unit": {"r²SCAN+rVV10": 74.1, "r²SCAN": 72.2, "PBEsol": 69.0, "LDA": 70.2, "HSE06": 70.2}, "r²SCAN+rVV10": {"barrier_eV_per_cell": 3.56, "barrier_over_the_lowest_uniform_one": 0.32, "columns_at_the_top": {"under a fifth of the way": 14, "on their way": 1, "over four fifths of the way": 9}}, "top": {"r²SCAN+rVV10": {"a_A": 3.349, "c_A": 5.199, "c_over_a": 1.552, "mean_u": 0.476, "least_and_most_buckling_of_a_column_A": [-0.66, 0.66], "volume_per_cation_site_A3": 25.25, "by_element": {"Ga": {"coordination": 3.9, "bond_A": 1.948, "bader_charge_e": 1.64}, "Sc": {"coordination": 4.0, "bond_A": 2.073, "bader_charge_e": 1.88}, "N": {"coordination": 3.8, "bond_A": 2.002, "bader_charge_e": -1.76}}, "mean_stress_in_the_plane_GPa": -4.7}, "gap_eV": {"r²SCAN+rVV10": 2.93, "HSE06": 3.69}}}, "changes": {"from": "GaN with Sc on 50% of the cation sites, as a (0001) film at 0% biaxial strain", "the barrier to uniform reversal by the layered hexagonal structure, in meV per formula unit": {"r²SCAN+rVV10": 55.1, "r²SCAN": 55.3, "PBEsol": 54.1, "LDA": 54.2, "HSE06": 55.6, "methods_agree_on_the_sign": "yes"}, "the barrier on the lowest free path found, in meV per formula unit": {"r²SCAN+rVV10": 9.4, "r²SCAN": 7.6, "PBEsol": 8.7, "LDA": 11.0, "HSE06": 7.0, "methods_agree_on_the_sign": "yes"}, "the polarisation that reverses by the layered hexagonal structure, in μC/cm²": {"r²SCAN+rVV10": 7.5, "r²SCAN": 6.7, "PBEsol": 7.5, "LDA": 8.6, "methods_agree_on_the_sign": "yes"}}, "r²SCAN+rVV10_structure_at_the_top_by_the_layered_hexagonal_structure": {"cell_A": [[10.047, 0.0, 0.0], [0.0, 11.602, 0.0], [0.0, 0.0, 9.518]], "fractional_positions": {"Ga": "0.0021 0.0090 0.9653; 0.1598 0.2437 0.9729; 0.9983 0.0030 0.4773; 0.1614 0.2487 0.4735; 0.9904 0.1783 0.7171; 0.1545 0.4151 0.7227; 0.9991 0.6664 0.2157; 0.9893 0.4959 0.4667; 0.9944 0.6578 0.7265; 0.3406 0.1702 0.2213; 0.4920 0.4138 0.2233; 0.5085 0.2509 0.4807; 0.5095 0.9184 0.2197; 0.5110 0.9194 0.7262; 0.8342 0.2494 0.9878; 0.6803 0.0010 0.4748; 0.8317 0.2499 0.4627; 0.6732 0.1670 0.7311; 0.8317 0.4151 0.7220; 0.6657 0.4962 0.9772; 0.8369 0.9083 0.2180; 0.6690 0.4981 0.4716; 0.8331 0.7463 0.4734; 0.6728 0.6647 0.7250", "Sc": "0.9992 0.1602 0.2289; 0.1589 0.4075 0.2248; 0.9922 0.4919 0.9735; 0.1580 0.7575 0.9712; 0.1688 0.9253 0.2262; 0.1520 0.7504 0.4730; 0.1674 0.9261 0.7185; 0.3416 0.0063 0.9724; 0.5046 0.2544 0.9716; 0.3473 0.0095 0.4722; 0.3316 0.1759 0.7226; 0.5078 0.4197 0.7216; 0.3255 0.4945 0.9707; 0.5022 0.7469 0.9688; 0.3296 0.6663 0.2252; 0.3275 0.4908 0.4748; 0.5067 0.7535 0.4777; 0.3273 0.6674 0.7203; 0.6801 0.9995 0.9725; 0.6647 0.1618 0.2263; 0.8227 0.4184 0.2267; 0.8360 0.7466 0.9702; 0.6665 0.6648 0.2242; 0.8411 0.9164 0.7202", "N": "0.9897 0.9913 0.2276; 0.1766 0.2346 0.2325; 0.9952 0.1666 0.4672; 0.1477 0.4116 0.4602; 0.0021 0.0198 0.7155; 0.1501 0.2568 0.7140; 0.9957 0.1693 0.9790; 0.1597 0.4013 0.9873; 0.9933 0.5076 0.2118; 0.1558 0.7528 0.2252; 0.9860 0.6557 0.4762; 0.1661 0.9276 0.4721; 0.9942 0.4951 0.7292; 0.1498 0.7510 0.7190; 0.0021 0.6605 0.9662; 0.1638 0.9319 0.9728; 0.3537 0.0090 0.2250; 0.4947 0.2553 0.2151; 0.3373 0.1839 0.4871; 0.5094 0.4122 0.4873; 0.3484 0.0001 0.7208; 0.5150 0.2475 0.7366; 0.3252 0.1766 0.9569; 0.5039 0.4251 0.9575; 0.3329 0.4931 0.2262; 0.4965 0.7590 0.2248; 0.3289 0.6663 0.4763; 0.5202 0.9244 0.4781; 0.3179 0.4927 0.7195; 0.5118 0.7512 0.7213; 0.3261 0.6672 0.9688; 0.5087 0.9160 0.9676; 0.6767 0.9870 0.2167; 0.8328 0.2496 0.2310; 0.6688 0.1644 0.4663; 0.8296 0.4128 0.4674; 0.6702 0.0063 0.7306; 0.8283 0.2543 0.7192; 0.6767 0.1689 0.9898; 0.8187 0.4079 0.9816; 0.6467 0.4942 0.2317; 0.8417 0.7500 0.2144; 0.6752 0.6613 0.4617; 0.8389 0.9116 0.4828; 0.6802 0.5061 0.7170; 0.8340 0.7407 0.7294; 0.6680 0.6546 0.9871; 0.8533 0.9176 0.9562"}}, "run_times": ["one route's r²SCAN+rVV10 relaxations and elastic bands in our DFT code, with starts and steps from PET-MAD (96 atoms): 1,472 s on 8 vCPUs (Intel Xeon).", "a search for paths with PET-MAD, and its r²SCAN+rVV10 saddles in our DFT code, 2 runs (96 atoms): 1,742 to 4,820 s each on 16 vCPUs (AMD EPYC, Intel Xeon 6975P-C).", "r²SCAN+rVV10 single points in our DFT code, with a search for lower electronic states and Bader charges (96 atoms): 294 s on 16 vCPUs (AMD EPYC).", "the phases, bands and saddle relaxed again in r²SCAN, in our DFT code, with steps from PET-MAD (96 atoms): 762 s on 8 vCPUs (AMD EPYC).", "r²SCAN single points in our DFT code, with a search for lower electronic states (96 atoms): 225 s on 16 vCPUs (Intel Xeon).", "the phases, bands and saddle relaxed again in PBEsol, in our DFT code, with steps from PET-MAD (96 atoms): 320 s on 8 vCPUs (AMD EPYC).", "PBEsol single points in our DFT code, with a search for lower electronic states (96 atoms): 41 s on 16 vCPUs (AMD EPYC).", "the phases, bands and saddle relaxed again in LDA, in our DFT code, with steps from PET-MAD (96 atoms): 594 s on 8 vCPUs (AMD EPYC).", "LDA single points in our DFT code, with a search for lower electronic states (96 atoms): 65 s on 16 vCPUs (Intel Xeon).", "HSE06 single points in our DFT code, with a search for lower electronic states (96 atoms): 921 s on 16 vCPUs (AMD EPYC).", "r²SCAN+rVV10 single points in our DFT code, with a search for lower electronic states and Berry phases (96 atoms): 915 s on 16 vCPUs (Intel Xeon).", "r²SCAN single points in our DFT code, with a search for lower electronic states and Berry phases (96 atoms): 363 s on 16 vCPUs (AMD EPYC).", "PBEsol single points in our DFT code, with a search for lower electronic states and Berry phases (96 atoms): 126 s on 16 vCPUs (Intel Xeon).", "LDA single points in our DFT code, with a search for lower electronic states and Berry phases (96 atoms): 70 s on 16 vCPUs (AMD EPYC)."]}